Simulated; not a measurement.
{"material": "amorphous SiO₂/largely crystalline HfO₂ with an oxide layer of 75% Ge and 25% Y", "family": "dipole layers between amorphous silica and largely crystalline hafnia", "design": {"dopant": "Ge", "codopant": "Y", "share": 25}, "added_cations_1e14_per_cm2": {"Ge": 5.44, "Y": 1.81}, "method": "Learned potentials made this structure. NEP89 quenched the two films, and PET-MAD relaxed them, and then, with every mass set to 25 u, melted the middle of the stack at 5000 K, held it at 3200 K for 4.5 ps, cooled it to 1400 K in 9 ps and then to 100 K, and relaxed it. r²SCAN at 500 eV (PAW, Γ point, dipole correction) then relaxed it for up to 12 steps, towards 0.12 eV/Å. Atoms tagged 0 stayed where the potentials put them, and those tagged 2 moved as one body. The undoped stacks' and crystalline oxides' values were calculated beforehand in the DFT code, with the same PAW files. A threshold shift is the vacuum step of a blank, which is the same stack with a layer of HfO₂, less this stack's.", "check_against_measurements": "This method missed its check: for six elements, differences between mean shifts were 0.32 V off, where 0.25 was allowed and predicting no change gives 0.44. That supports a large change's direction, and not its size. The other quantities are unchecked. No measured shift was compared for Ge. Measured with Y alone, in other stacks: −0.14 V for 0.1 nm of its oxide, and −0.22 V for 0.7 nm (Zheng et al., IEEE Transactions on Electron Devices, 2022).", "limits": "There is no silicon channel, gate metal or fixed charge, and the layer was put at the interface by hand. The potentials have no explicit long-range electrostatics. PET-MAD's energies favour large dipoles more than r²SCAN's do, so it probably exaggerates differences between layers. The slab's free faces can set its gap. The melt's height is fixed by an assumed volume for each oxide, which the added thickness mostly repeats.", "note": "This is one small glass. Its step scatters from glass to glass by 0.6 to 1.2 V, depending on the layer, so only the mean of many is a prediction. A state's shares are as the DFT code divides it among the atoms, and another division would give other shares.", "zero_of_the_shifts": "The blank only adds HfO₂ to HfO₂, which should shift nothing, yet its vacuum step lies 0.26 ± 0.05 V from that of the stack with no layer, for an unknown cause. So the zero of these shifts is unsure by about that much, and those from the blank were mostly more negative than the measured ones. This layer's mean shift is negative from the blank and positive from the stack with no layer, so the calculation doesn't show which way it moves a threshold.", "threshold_shift_of_all_cells_V": {"mean": -0.084, "standard_error": 0.071, "cells": 126, "mean_from_the_stack_with_no_layer": 0.177}, "r2SCAN": {"vacuum_step_hafnia_less_silica_eV": -1.173, "slab_gap_eV": 4.108, "highest_filled_state_shares": {"Si": 0.0, "O": 0.95, "Hf": 0.01, "Ge": 0.02, "Y": 0.01}, "lowest_empty_state_shares": {"Si": 0.01, "O": 0.59, "Hf": 0.19, "Ge": 0.2, "Y": 0.01}, "threshold_shift_V": -0.919, "largest_force_left_eV_per_angstrom": 0.066, "dopants": {"Ge": {"effective_coordination_number": 4.12, "oxygen_bond_angstrom": 1.772, "share_of_its_oxygens_on_Si": 0.14, "share_of_its_oxygens_on_Hf": 0.52}, "Y": {"effective_coordination_number": 4.68, "oxygen_bond_angstrom": 2.237, "share_of_its_oxygens_on_Si": 0.27, "share_of_its_oxygens_on_Hf": 0.27}}, "Si_O_Si_bridges": 47, "oxygens_on_one_Si": 3, "O_O_bonds": 0}, "structure_from_the_learned_potentials": {"cell_angstrom": [10.5, 10.5, 29.0], "elements": "Si O Si Si Si O O O O Si O O Si O O O O O Si O O Si O O Si Si O Si O Si O O O O Si O O Si O Si O O O Si Si O Si Si Si O Si O O O Si O O O O O O O O Si O O O O O Si O O O Hf Hf Hf Hf Hf Hf O Hf O Hf O O O O O Hf Hf O O O O Hf O O O Hf O O O O O Hf O O O O Hf Hf Hf Hf O O O O O O O O Hf O Hf O O O Hf O O O O Hf O O O O Hf O Hf O O Hf O O Ge Ge O O O Y Ge O O Ge O O O Ge O O O Ge O O Y O", "tags": "11110110001110111110001100100110001001000111100100111100011001000011011112122121111121212221122221111212121121221211221111211221112211222222122211111111111111111111111", "positions_angstrom": [[9.54, 10.0, 10.851], [8.679, 0.0, 12.151], [6.524, 7.659, 12.062], [2.348, 7.387, 9.43], [8.864, 7.868, 6.312], [10.054, 2.252, 12.037], [1.52, 6.391, 10.392], [5.533, 2.681, 6.649], [7.373, 4.471, 6.009], [2.384, 2.802, 8.865], [3.184, 9.957, 12.479], [9.319, 3.915, 10.24], [4.629, 5.184, 11.85], [10.433, 10.126, 8.54], [4.879, 10.186, 10.402], [8.998, 0.806, 9.901], [9.126, 8.568, 10.18], [3.136, 1.567, 9.606], [8.031, 7.593, 9.455], [9.747, 3.645, 5.36], [7.304, 3.575, 8.453], [9.928, 2.061, 5.741], [5.573, 6.389, 12.414], [0.585, 9.829, 11.401], [4.35, 5.27, 8.769], [6.373, 3.944, 7.16], [2.672, 8.735, 10.261], [0.784, 9.171, 7.528], [3.167, 4.187, 8.65], [1.456, 6.001, 12.004], [1.021, 4.382, 11.873], [6.188, 0.344, 5.631], [8.029, 0.079, 7.476], [1.421, 7.861, 8.214], [0.141, 3.382, 11.007], [2.064, 2.247, 7.402], [4.922, 0.519, 7.983], [5.849, 2.427, 11.68], [10.311, 8.581, 6.391], [8.949, 4.845, 6.142], [3.718, 6.763, 8.849], [10.425, 6.373, 12.663], [7.911, 7.544, 12.892], [8.538, 4.55, 9.019], [4.628, 0.989, 9.486], [1.906, 10.106, 6.845], [2.13, 1.106, 6.268], [8.594, 1.629, 12.397], [5.07, 1.144, 6.483], [5.334, 5.141, 7.501], [4.758, 10.196, 12.001], [5.562, 8.916, 12.638], [5.493, 2.207, 10.103], [8.086, 5.988, 9.604], [7.746, 10.481, 5.87], [3.649, 1.097, 5.685], [9.071, 6.394, 5.637], [4.959, 5.101, 10.255], [5.179, 3.736, 12.357], [9.815, 1.931, 7.37], [0.899, 1.515, 5.27], [5.311, 1.115, 12.522], [9.45, 4.824, 7.699], [9.256, 0.728, 8.308], [8.181, 7.773, 7.797], [7.981, 8.925, 5.43], [3.12, 5.499, 12.404], [7.449, 2.467, 11.627], [8.751, 1.072, 5.153], [1.995, 9.073, 11.687], [6.733, 7.901, 10.449], [1.048, 2.89, 9.753], [1.777, 9.073, 20.119], [7.056, 9.139, 23.418], [6.852, 5.376, 19.59], [8.806, 6.555, 22.319], [5.304, 1.303, 22.316], [3.534, 5.078, 19.601], [5.304, 6.552, 22.32], [3.39, 9.331, 18.154], [5.583, 2.24, 18.681], [5.494, 7.906, 15.86], [8.856, 2.252, 18.397], [3.377, 6.541, 15.588], [1.803, 10.434, 23.787], [0.058, 1.086, 18.085], [0.059, 5.146, 21.84], [7.224, 1.004, 18.305], [0.056, 9.142, 23.419], [1.804, 6.553, 22.323], [0.052, 10.395, 21.835], [1.663, 1.112, 20.143], [9.854, 0.38, 15.361], [3.553, 10.39, 21.832], [0.055, 3.889, 23.421], [7.056, 2.416, 22.029], [1.803, 2.74, 23.844], [4.501, 10.247, 15.641], [0.907, 10.336, 16.369], [0.827, 4.776, 15.538], [8.788, 5.972, 20.105], [8.806, 7.99, 23.846], [10.338, 3.598, 18.661], [5.304, 10.432, 23.789], [7.243, 10.08, 19.706], [0.056, 7.672, 22.028], [8.886, 1.137, 20.173], [7.343, 3.584, 18.664], [8.803, 10.432, 23.793], [3.392, 10.471, 19.748], [8.806, 1.304, 22.318], [3.555, 9.139, 23.417], [0.047, 10.13, 19.686], [1.805, 7.993, 23.847], [5.393, 0.738, 20.176], [5.265, 6.391, 20.256], [7.057, 10.389, 21.833], [3.554, 7.665, 22.031], [8.888, 9.039, 19.732], [8.239, 2.54, 16.389], [1.872, 3.94, 20.032], [7.342, 4.521, 16.12], [0.054, 2.423, 22.026], [1.754, 2.56, 18.517], [0.638, 6.362, 17.916], [7.056, 7.666, 22.029], [8.802, 5.181, 23.79], [2.082, 7.856, 18.525], [8.868, 5.279, 17.081], [9.796, 7.199, 15.264], [5.305, 2.74, 23.843], [3.551, 5.138, 21.837], [0.173, 5.275, 19.678], [5.319, 4.889, 15.799], [7.052, 5.14, 21.835], [3.554, 2.416, 22.029], [5.303, 5.181, 23.793], [3.554, 3.888, 23.42], [8.806, 2.74, 23.846], [1.802, 1.305, 22.315], [1.874, 6.463, 20.127], [5.305, 7.991, 23.843], [7.055, 3.887, 23.418], [1.805, 5.182, 23.799], [8.088, 5.2, 14.432], [9.088, 6.529, 13.768], [4.878, 6.406, 16.703], [3.49, 2.472, 14.583], [7.242, 10.196, 15.756], [1.906, 9.223, 15.216], [2.93, 4.379, 15.469], [3.895, 1.421, 15.848], [5.169, 3.923, 19.711], [6.415, 5.969, 17.683], [5.874, 9.481, 16.572], [2.91, 4.03, 17.709], [6.144, 9.173, 18.263], [8.02, 1.829, 13.895], [10.337, 5.903, 16.365], [0.551, 9.068, 17.88], [3.617, 1.728, 18.812], [5.243, 2.12, 16.744], [8.278, 1.044, 15.397], [3.729, 6.561, 18.133], [2.266, 1.351, 16.679], [3.545, 8.3, 14.382], [2.003, 7.708, 12.59]]}, "structure_after_r2SCAN": {"cell_angstrom": [10.5, 10.5, 29.0], "elements": "Si O Si Si Si O O O O Si O O Si O O O O O Si O O Si O O Si Si O Si O Si O O O O Si O O Si O Si O O O Si Si O Si Si Si O Si O O O Si O O O O O O O O Si O O O O O Si O O O Hf Hf Hf Hf Hf Hf O Hf O Hf O O O O O Hf Hf O O O O Hf O O O Hf O O O O O Hf O O O O Hf Hf Hf Hf O O O O O O O O Hf O Hf O O O Hf O O O O Hf O O O O Hf O Hf O O Hf O O Ge Ge O O O Y Ge O O Ge O O O Ge O O O Ge O O Y O", "tags": "11110110001110111110001100100110001001000111100100111100011001000011011112122121111121212221122221111212121121221211221111211221112211222222122211111111111111111111111", "positions_angstrom": [[9.569, 9.98, 10.844], [8.71, -0.009, 12.139], [6.57, 7.674, 12.036], [2.357, 7.392, 9.42], [8.864, 7.868, 6.312], [10.088, 2.25, 12.012], [1.563, 6.37, 10.372], [5.533, 2.681, 6.649], [7.373, 4.471, 6.009], [2.384, 2.802, 8.865], [3.231, 9.958, 12.449], [9.344, 3.948, 10.244], [4.682, 5.192, 11.824], [10.433, 10.126, 8.54], [4.904, 10.187, 10.375], [9.005, 0.792, 9.902], [9.157, 8.546, 10.175], [3.14, 1.572, 9.613], [8.049, 7.589, 9.446], [9.747, 3.645, 5.36], [7.304, 3.575, 8.453], [9.928, 2.061, 5.741], [5.593, 6.423, 12.394], [0.611, 9.807, 11.409], [4.35, 5.27, 8.769], [6.373, 3.944, 7.16], [2.686, 8.74, 10.246], [0.784, 9.171, 7.528], [3.167, 4.187, 8.65], [1.506, 6.007, 11.986], [1.055, 4.386, 11.889], [6.188, 0.344, 5.631], [8.029, 0.079, 7.476], [1.421, 7.861, 8.214], [0.165, 3.405, 11.008], [2.064, 2.247, 7.402], [4.922, 0.519, 7.983], [5.891, 2.433, 11.65], [10.311, 8.581, 6.391], [8.949, 4.845, 6.142], [3.718, 6.763, 8.849], [10.459, 6.428, 12.551], [7.947, 7.556, 12.867], [8.541, 4.548, 9.02], [4.631, 0.998, 9.479], [1.906, 10.106, 6.845], [2.13, 1.106, 6.268], [8.629, 1.624, 12.35], [5.07, 1.144, 6.483], [5.334, 5.141, 7.501], [4.796, 10.208, 11.97], [5.614, 8.936, 12.608], [5.503, 2.216, 10.081], [8.065, 5.984, 9.598], [7.746, 10.481, 5.87], [3.649, 1.097, 5.685], [9.071, 6.394, 5.637], [5.002, 5.109, 10.232], [5.254, 3.756, 12.327], [9.815, 1.931, 7.37], [0.899, 1.515, 5.27], [5.369, 1.116, 12.485], [9.45, 4.824, 7.699], [9.256, 0.728, 8.308], [8.181, 7.773, 7.797], [7.981, 8.925, 5.43], [3.176, 5.47, 12.388], [7.488, 2.463, 11.579], [8.751, 1.072, 5.153], [2.032, 9.064, 11.687], [6.752, 7.923, 10.426], [1.053, 2.907, 9.747], [2.098, 9.054, 19.956], [7.376, 9.11, 23.261], [7.168, 5.37, 19.428], [9.126, 6.525, 22.162], [5.624, 1.274, 22.159], [3.843, 5.071, 19.445], [5.624, 6.523, 22.163], [3.7, 9.324, 17.984], [5.892, 2.221, 18.54], [5.755, 7.875, 15.735], [9.168, 2.253, 18.264], [3.633, 6.51, 15.471], [2.123, 10.404, 23.63], [0.355, 1.091, 17.925], [0.379, 5.117, 21.683], [7.54, 0.991, 18.172], [0.375, 9.112, 23.262], [2.124, 6.524, 22.166], [0.371, 10.366, 21.678], [1.974, 1.09, 19.984], [10.119, 0.422, 15.162], [3.873, 10.361, 21.675], [0.375, 3.86, 23.264], [7.376, 2.387, 21.872], [2.122, 2.71, 23.687], [4.795, 10.235, 15.49], [1.156, 10.369, 16.216], [1.06, 4.828, 15.355], [9.106, 5.959, 19.96], [9.126, 7.961, 23.689], [10.644, 3.593, 18.54], [5.624, 10.402, 23.632], [7.556, 10.06, 19.559], [0.376, 7.642, 21.871], [9.202, 1.115, 20.024], [7.643, 3.572, 18.51], [9.123, 10.403, 23.636], [3.709, 10.45, 19.586], [9.126, 1.274, 22.161], [3.875, 9.11, 23.26], [0.357, 10.121, 19.531], [2.124, 7.964, 23.69], [5.708, 0.725, 20.028], [5.588, 6.381, 20.098], [7.377, 10.36, 21.676], [3.874, 7.636, 21.874], [9.203, 9.033, 19.562], [8.54, 2.499, 16.28], [2.196, 3.927, 19.89], [7.575, 4.458, 16.032], [0.374, 2.394, 21.869], [2.06, 2.554, 18.381], [0.904, 6.376, 17.752], [7.376, 7.637, 21.872], [9.122, 5.152, 23.633], [2.377, 7.859, 18.348], [9.136, 5.214, 16.952], [9.926, 7.214, 15.17], [5.625, 2.71, 23.686], [3.871, 5.109, 21.68], [0.485, 5.274, 19.523], [5.558, 4.836, 15.684], [7.372, 5.111, 21.678], [3.874, 2.387, 21.872], [5.623, 5.151, 23.636], [3.873, 3.858, 23.263], [9.126, 2.711, 23.689], [2.122, 1.276, 22.158], [2.183, 6.455, 19.96], [5.625, 7.961, 23.686], [7.375, 3.858, 23.261], [2.124, 5.153, 23.642], [8.251, 5.174, 14.33], [9.171, 6.553, 13.698], [5.15, 6.366, 16.561], [3.757, 2.45, 14.45], [7.563, 10.105, 15.68], [2.158, 9.176, 15.154], [3.154, 4.374, 15.284], [4.193, 1.412, 15.714], [5.476, 3.919, 19.541], [6.703, 5.937, 17.524], [6.137, 9.446, 16.448], [3.186, 4.025, 17.545], [6.415, 9.163, 18.144], [8.064, 1.826, 13.851], [10.56, 5.915, 16.224], [0.851, 9.089, 17.73], [3.928, 1.718, 18.676], [5.567, 2.089, 16.599], [8.511, 1.006, 15.292], [4.03, 6.56, 17.993], [2.566, 1.328, 16.546], [3.774, 8.254, 14.286], [2.084, 7.683, 12.561]]}, "run_times": ["melt and quench of 2 cells with the learned potential PET-MAD, 64 runs (167 atoms): 2,322 to 6,673 s each on 4 vCPUs (AMD EPYC, Intel Xeon).", "r²SCAN relaxation, 127 runs (167 atoms): 107 to 737 s each on 16 vCPUs (AMD EPYC, Intel Xeon).", "HSE06 single point, 4 runs (167 atoms): 471 to 529 s each on 16 vCPUs (AMD EPYC)."]}